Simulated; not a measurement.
{"material": "amorphous SiO₂/largely crystalline HfO₂ with an oxide layer of Ba, at 10.9×10¹⁴ cations/cm²", "family": "thinner and thicker dipole layers between amorphous silica and largely crystalline hafnia", "design": {"dopant": "Ba", "codopant": null, "share": 50, "cations": 12}, "added_cations_1e14_per_cm2": {"Ba": 10.88}, "method": "Learned potentials made this structure. NEP89 quenched the two films, and PET-MAD relaxed them, and then, with every mass set to 25 u, melted the middle of the stack at 5000 K, held it at 3200 K for 4.5 ps, cooled it to 1400 K in 9 ps and then to 100 K, and relaxed it. r²SCAN at 500 eV (PAW, Γ point, dipole correction) then relaxed it for up to 12 steps, towards 0.12 eV/Å. Atoms tagged 0 stayed where the potentials put them, and those tagged 2 moved as one body. The undoped stacks' and crystalline oxides' values were calculated beforehand in the DFT code, with the same PAW files. A threshold shift is the vacuum step of a blank, which is the same stack with a layer of HfO₂, less this stack's. The blank's layer has as many cations as this one. What HSE06 adds to the blank is taken from a blank with eight. No cell was tested for whether bonds still join the silica to the hafnia.", "check_against_measurements": "At this dose the method failed its check. With La, Al and Y, mean shifts from the blank were 0.37 V off, where predicting no shift gives 0.29, though the three came out in the measured order. From the stack with no layer, which wasn't the check's zero, they were 0.20 V off. The measured values were interpolated or scaled from other doses, and the other elements and quantities are unchecked at this one. No measured shift was compared for Ba.", "limits": "There is no silicon channel, gate metal or fixed charge, and the layer was put at the interface by hand. The potentials have no explicit long-range electrostatics. PET-MAD's energies favour large dipoles more than r²SCAN's do, so it probably exaggerates differences between layers. The slab's free faces can set its gap. The melt's height is fixed by an assumed volume for each oxide, which the added thickness mostly repeats.", "note": "This is one small glass. Its step scatters from glass to glass by 0.6 to 1.2 V, depending on the layer, so only the mean of many is a prediction. A state's shares are as the DFT code divides it among the atoms, and another division would give other shares.", "zero_of_the_shifts": "The blank only adds HfO₂ to HfO₂, which should shift nothing, yet its vacuum step lies 0.41 ± 0.05 V from that of the stack with no layer, for an unknown cause. So the zero of these shifts is unsure by about that much, and those from the blank were mostly more negative than the measured ones.", "threshold_shift_of_all_cells_V": {"mean": -1.905, "standard_error": 0.092, "cells": 128, "mean_from_the_stack_with_no_layer": -1.495}, "r2SCAN": {"vacuum_step_hafnia_less_silica_eV": 0.487, "slab_gap_eV": 3.606, "highest_filled_state_shares": {"O": 0.94, "Si": 0.0, "Hf": 0.03, "Ba": 0.03}, "lowest_empty_state_shares": {"O": 0.7, "Si": 0.24, "Hf": 0.0, "Ba": 0.06}, "threshold_shift_V": -2.41, "largest_force_left_eV_per_angstrom": 0.098, "dopants": {"Ba": {"effective_coordination_number": 5.76, "oxygen_bond_angstrom": 2.707, "share_of_its_oxygens_on_Si": 0.41, "share_of_its_oxygens_on_Hf": 0.63}}, "Si_O_Si_bridges": 42, "oxygens_on_one_Si": 12, "O_O_bonds": 0}, "structure_from_the_learned_potentials": {"cell_angstrom": [10.5, 10.5, 31.0], "elements": "O O O O O O Si O Si Si Si O O O O O Si Si Si O O O O O O Si Si Si O O O Si O O O O Si O O O O Si O O O O Si Si O O Si Si O O Si O O O O O Si Si Si Si O O O Si O O O Si O O Hf O O Hf Hf Hf O O O Hf O O O O Hf O O O Hf O O Hf O O O O Hf O Hf O O Hf O O O O O O Hf Hf Hf O Hf Hf O O O Hf Hf O Hf O O O Hf O Hf O O O O O O O O Hf Hf O O Hf O O O O Ba O O Ba O O O Ba Ba Ba Ba O O Ba Ba Ba Ba Ba Ba O", "tags": "010001100100101110101101100111011110100001101111011100001100000110101010222211121121122122122121222111221222211122111111122211121211212121222211111111111111111111111111", "positions_angstrom": [[2.609, 7.785, 8.212], [9.603, 6.553, 16.248], [5.663, 5.964, 8.429], [4.306, 8.141, 6.263], [8.296, 1.01, 6.1], [5.709, 2.766, 12.356], [2.19, 2.83, 13.383], [8.242, 5.737, 7.424], [5.286, 4.387, 8.362], [8.155, 6.472, 15.554], [10.488, 8.053, 6.377], [6.395, 3.799, 7.353], [0.118, 7.154, 12.862], [2.153, 3.563, 5.643], [5.382, 3.685, 9.814], [1.285, 9.862, 9.303], [2.317, 4.489, 11.661], [8.825, 5.439, 5.937], [1.267, 8.27, 8.999], [3.838, 4.085, 7.7], [5.19, 1.028, 10.321], [1.14, 7.658, 10.497], [0.274, 1.742, 5.933], [3.085, 3.106, 14.666], [1.367, 1.423, 13.538], [6.728, 1.001, 6.43], [0.624, 3.317, 6.178], [1.49, 10.257, 13.722], [7.766, 7.022, 9.694], [9.798, 0.859, 10.654], [6.477, 1.127, 8.058], [5.909, 0.118, 9.205], [7.818, 7.922, 14.735], [7.472, 2.202, 10.44], [1.199, 4.16, 12.958], [6.797, 8.0, 7.448], [0.719, 3.432, 9.313], [1.538, 8.068, 5.86], [9.853, 0.628, 8.128], [2.889, 5.972, 6.188], [6.051, 10.086, 6.006], [0.218, 8.272, 11.755], [1.326, 1.932, 9.432], [4.785, 4.361, 5.284], [6.934, 9.571, 9.998], [1.562, 4.504, 10.195], [5.885, 2.474, 10.828], [0.328, 0.655, 9.409], [9.567, 6.902, 5.639], [9.724, 3.425, 9.997], [6.607, 8.161, 13.639], [7.73, 8.336, 10.687], [9.976, 4.324, 5.608], [4.895, 9.647, 8.328], [7.15, 6.618, 8.241], [6.222, 2.207, 5.446], [0.905, 9.647, 12.269], [9.264, 8.663, 11.069], [7.487, 4.775, 5.174], [0.604, 3.731, 7.732], [3.409, 4.463, 6.166], [5.507, 8.925, 7.01], [6.265, 3.812, 5.733], [8.999, 2.264, 10.96], [3.212, 5.744, 11.965], [0.049, 7.833, 8.029], [7.056, 6.328, 16.734], [2.859, 7.511, 6.628], [8.512, 5.13, 19.735], [9.984, 9.557, 6.028], [2.968, 2.984, 11.932], [9.77, 0.587, 6.521], [8.837, 3.62, 23.812], [1.844, 8.871, 23.818], [7.087, 10.284, 24.297], [3.587, 1.225, 25.826], [10.431, 4.985, 22.203], [10.116, 5.3, 18.114], [1.649, 5.462, 21.195], [5.339, 2.372, 25.4], [3.551, 8.033, 20.862], [5.722, 3.887, 16.921], [3.592, 8.916, 25.777], [6.745, 4.811, 18.354], [2.918, 5.946, 19.572], [1.84, 6.149, 24.009], [7.09, 6.475, 25.821], [6.065, 7.585, 21.374], [7.089, 5.034, 24.295], [1.84, 3.621, 23.814], [5.353, 9.863, 19.563], [5.342, 3.618, 23.813], [3.588, 10.284, 24.3], [0.423, 7.179, 18.45], [8.839, 8.869, 23.815], [5.196, 1.296, 19.015], [0.09, 6.475, 25.823], [5.338, 0.897, 24.011], [7.089, 1.226, 25.821], [5.575, 6.465, 18.813], [7.3, 2.215, 16.87], [8.528, 4.06, 17.345], [8.838, 2.372, 25.396], [3.59, 3.666, 25.771], [7.564, 2.327, 21.644], [1.841, 7.62, 25.401], [1.839, 0.898, 24.01], [0.088, 1.226, 25.824], [3.591, 6.473, 25.822], [0.879, 4.624, 16.806], [0.145, 10.21, 22.164], [3.521, 5.045, 22.029], [0.089, 10.286, 24.299], [3.589, 5.034, 24.295], [8.848, 0.629, 21.458], [8.822, 10.0, 19.936], [4.765, 6.271, 20.614], [2.227, 7.791, 18.995], [7.2, 4.852, 22.198], [0.743, 4.481, 19.706], [3.466, 10.208, 22.207], [5.34, 7.621, 25.397], [1.839, 2.372, 25.399], [0.088, 8.917, 25.774], [5.28, 9.415, 21.485], [5.842, 0.764, 17.082], [7.083, 10.163, 22.169], [8.839, 0.896, 24.009], [1.834, 9.067, 21.686], [5.337, 8.869, 23.812], [5.826, 3.235, 21.759], [5.474, 4.377, 20.16], [5.34, 6.146, 24.007], [3.014, 8.024, 17.267], [7.087, 8.917, 25.771], [8.987, 1.22, 16.53], [7.089, 3.668, 25.773], [0.989, 7.31, 21.238], [0.086, 3.668, 25.77], [0.089, 5.036, 24.296], [8.84, 7.621, 25.4], [8.84, 6.148, 24.009], [9.986, 2.232, 20.972], [8.93, 3.916, 21.351], [3.379, 1.905, 18.726], [2.996, 9.72, 13.813], [0.513, 9.794, 14.903], [1.658, 9.638, 19.762], [3.185, 4.082, 17.586], [7.038, 7.727, 12.037], [5.313, 7.284, 13.958], [5.554, 4.545, 14.249], [6.392, 9.74, 13.545], [6.79, 2.565, 18.898], [4.865, 1.676, 21.063], [1.387, 7.23, 15.316], [3.871, 8.132, 11.893], [8.652, 0.43, 13.994], [9.868, 3.471, 15.132], [7.067, 2.355, 14.926], [9.109, 2.69, 12.482], [5.573, 8.46, 17.206], [9.067, 5.334, 12.014], [4.871, 1.06, 14.461], [2.116, 1.893, 21.001], [10.21, 10.01, 17.865], [8.624, 7.544, 21.431], [8.097, 5.351, 14.373]]}, "structure_after_r2SCAN": {"cell_angstrom": [10.5, 10.5, 31.0], "elements": "O O O O O O Si O Si Si Si O O O O O Si Si Si O O O O O O Si Si Si O O O Si O O O O Si O O O O Si O O O O Si Si O O Si Si O O Si O O O O O Si Si Si Si O O O Si O O O Si O O Hf O O Hf Hf Hf O O O Hf O O O O Hf O O O Hf O O Hf O O O O Hf O Hf O O Hf O O O O O O Hf Hf Hf O Hf Hf O O O Hf Hf O Hf O O O Hf O Hf O O O O O O O O Hf Hf O O Hf O O O O Ba O O Ba O O O Ba Ba Ba Ba O O Ba Ba Ba Ba Ba Ba O", "tags": "010001100100101110101101100111011110100001101111011100001100000110101010222211121121122122122121222111221222211122111111122211121211212121222211111111111111111111111111", "positions_angstrom": [[2.609, 7.785, 8.212], [9.269, 6.857, 16.425], [5.663, 5.964, 8.429], [4.306, 8.141, 6.263], [8.296, 1.01, 6.1], [5.66, 2.752, 12.338], [2.168, 2.897, 13.277], [8.242, 5.737, 7.424], [5.286, 4.387, 8.362], [8.022, 6.54, 15.457], [10.488, 8.053, 6.377], [6.395, 3.799, 7.353], [0.075, 7.224, 12.821], [2.153, 3.563, 5.643], [5.389, 3.687, 9.803], [1.289, 9.871, 9.273], [2.292, 4.567, 11.581], [8.825, 5.439, 5.937], [1.27, 8.275, 8.992], [3.838, 4.085, 7.7], [5.14, 1.029, 10.291], [1.122, 7.656, 10.472], [0.274, 1.742, 5.933], [3.041, 3.198, 14.566], [1.344, 1.486, 13.427], [6.728, 1.001, 6.43], [0.624, 3.317, 6.178], [1.456, 10.318, 13.643], [7.784, 7.033, 9.671], [9.773, 0.865, 10.64], [6.477, 1.127, 8.058], [5.899, 0.124, 9.203], [7.678, 8.011, 14.67], [7.426, 2.15, 10.411], [1.175, 4.227, 12.858], [6.797, 8.0, 7.448], [0.689, 3.429, 9.306], [1.538, 8.068, 5.86], [9.853, 0.628, 8.128], [2.889, 5.972, 6.188], [6.051, 10.086, 6.006], [0.212, 8.322, 11.707], [1.313, 1.938, 9.438], [4.785, 4.361, 5.284], [6.945, 9.594, 9.97], [1.495, 4.553, 10.135], [5.85, 2.458, 10.82], [0.323, 0.656, 9.417], [9.567, 6.902, 5.639], [9.668, 3.403, 9.912], [6.507, 8.205, 13.528], [7.74, 8.358, 10.653], [9.976, 4.324, 5.608], [4.895, 9.647, 8.328], [7.15, 6.618, 8.241], [6.222, 2.207, 5.446], [0.95, 9.686, 12.16], [9.275, 8.714, 10.994], [7.487, 4.775, 5.174], [0.604, 3.731, 7.732], [3.409, 4.463, 6.166], [5.507, 8.925, 7.01], [6.265, 3.812, 5.733], [8.955, 2.266, 10.905], [3.17, 5.833, 11.83], [0.049, 7.833, 8.029], [6.742, 6.169, 16.364], [2.859, 7.511, 6.628], [8.36, 5.134, 19.49], [9.984, 9.557, 6.028], [2.948, 3.06, 11.828], [9.77, 0.587, 6.521], [8.555, 3.677, 23.489], [1.562, 8.928, 23.496], [6.805, 10.342, 23.974], [3.305, 1.282, 25.503], [10.184, 5.018, 21.859], [9.978, 5.301, 17.944], [1.482, 5.43, 20.927], [5.057, 2.429, 25.077], [3.4, 8.059, 20.613], [5.539, 3.754, 16.768], [3.311, 8.973, 25.454], [6.574, 4.76, 18.138], [2.829, 5.962, 19.366], [1.558, 6.206, 23.686], [6.808, 6.533, 25.498], [5.896, 7.664, 21.118], [6.807, 5.092, 23.972], [1.558, 3.678, 23.491], [5.099, 9.894, 19.251], [5.06, 3.675, 23.49], [3.306, 10.341, 23.977], [0.418, 7.111, 18.267], [8.557, 8.926, 23.492], [5.044, 1.323, 18.696], [-0.191, 6.532, 25.5], [5.056, 0.955, 23.688], [6.808, 1.283, 25.498], [5.539, 6.484, 18.639], [7.34, 2.158, 16.751], [8.42, 4.053, 17.118], [8.556, 2.43, 25.074], [3.308, 3.724, 25.448], [7.252, 2.354, 21.463], [1.559, 7.677, 25.078], [1.558, 0.956, 23.688], [-0.193, 1.284, 25.501], [3.309, 6.531, 25.499], [0.68, 4.792, 16.479], [-0.134, 10.231, 21.824], [3.344, 5.042, 21.764], [-0.193, 10.343, 23.976], [3.308, 5.092, 23.972], [8.56, 0.654, 21.135], [8.538, 10.003, 19.622], [4.661, 6.266, 20.418], [2.183, 7.807, 18.778], [6.834, 4.927, 21.848], [0.719, 4.412, 19.373], [3.186, 10.261, 21.883], [5.058, 7.678, 25.074], [1.557, 2.429, 25.076], [-0.194, 8.974, 25.452], [5.02, 9.452, 21.187], [5.879, 0.702, 16.862], [6.812, 10.228, 21.851], [8.557, 0.953, 23.686], [1.577, 9.095, 21.401], [5.056, 8.926, 23.489], [5.5, 3.231, 21.471], [5.204, 4.328, 19.81], [5.058, 6.204, 23.684], [2.942, 7.947, 17.021], [6.805, 8.975, 25.448], [8.991, 1.156, 16.378], [6.807, 3.726, 25.45], [0.864, 7.294, 20.969], [-0.196, 3.725, 25.447], [-0.193, 5.093, 23.973], [8.558, 7.678, 25.077], [8.558, 6.205, 23.686], [9.664, 2.281, 20.647], [8.62, 3.917, 21.16], [3.242, 1.864, 18.236], [2.966, 9.822, 13.773], [0.417, 9.837, 14.753], [1.458, 9.644, 19.449], [3.013, 4.166, 17.358], [7.072, 7.736, 11.99], [5.238, 7.29, 13.806], [5.62, 4.575, 14.248], [6.239, 9.769, 13.368], [6.728, 2.537, 18.719], [4.576, 1.695, 20.697], [1.156, 7.162, 15.264], [3.777, 8.248, 11.884], [8.545, 0.401, 13.855], [9.834, 3.346, 14.968], [7.118, 2.376, 14.805], [9.07, 2.738, 12.406], [5.456, 8.447, 16.995], [9.088, 5.378, 11.907], [4.794, 1.131, 14.476], [1.803, 1.807, 20.402], [9.922, 9.674, 17.581], [8.419, 7.563, 21.144], [8.274, 5.469, 14.263]]}, "run_times": ["melt and quench of 2 cells with the learned potential PET-MAD, 64 runs (168 atoms): 2,013 to 5,289 s each on 4 vCPUs (AMD EPYC, Intel Xeon).", "r²SCAN relaxation, 127 runs (168 atoms): 137 to 1,746 s each on 16 vCPUs (AMD EPYC, Intel Xeon).", "HSE06 single point, 4 runs (168 atoms): 495 to 1,125 s each on 16 vCPUs (AMD EPYC, Intel Xeon).", "r²SCAN relaxation (168 atoms): 643 s on 16 vCPUs (AMD EPYC)."]}